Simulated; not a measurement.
{"formula": "Pd9Al2Bi", "space_group": "P4/mmm", "property": "optical response and colour of a metal", "method": {"name": "r²SCAN", "program": "dft", "known_error": "In our tests on 21 metals, its reflectance near 633 nm missed the measured one by 4 percentage points in the median, but by 19 to 28 in copper, TiN and AuAl₂, and in an earlier test by 38 in VN."}, "notes": ["The spectrum is that of independent particles, without local fields or spin–orbit coupling. The free electrons' damping isn't calculated, but taken as 0.1 eV. The transitions between bands are smeared by 0.1 eV, and their lifetimes, which would smooth peaks and dips, are left out.", "A reflectance is a flat surface's at normal incidence, and the colour is that of its mirror reflection in daylight. They and ε are means over polarisations. The film is free-standing and has that mean ε, and the sunlight is AM1.5G. The sphere is far smaller than the wavelength, and a value for a range is a mean over photon energy.", "The lowest plasmon is taken as the first energy at which ε₁ rises through zero with an ε₂ under 2, or under 5 if that zero is sharp."], "structure": {"cell": {"a": 3.967, "c": 11.742}, "sites": [["Pd", "1a", 0, 0, 0], ["Pd", "2e", 0, 0.5, 0.5], ["Pd", "2g", 0, 0, 0.3397], ["Pd", "4i", 0, 0.5, 0.1821], ["Al", "2h", 0.5, 0.5, 0.3437], ["Bi", "1c", 0.5, 0.5, 0]], "relaxed_in": "r²SCAN", "starting_structure": "a calculated one from the Alexandria database"}, "values": {"unscreened_plasma_energy_of_free_electrons_eV": 3.37, "least_unscreened_plasma_energy_over_polarisations_eV": 3.31, "polarisation_of_plasmon_and_onset": "none, as they are those of the mean ε", "lowest_plasmon_eV": null, "interband_onset_eV": null, "reflectance_percent": {"450 nm": 64, "550 nm": 64, "633 nm": 64, "650 nm": 64}, "permittivity_at_633_nm": {"ε1": -5.5, "ε2": 32}, "interband_ε2": {"0.5 eV": 56, "0.75 eV": 42, "1 eV": 34, "1.25 eV": 44, "1.5 eV": 40, "2 eV": 31, "3 eV": 13, "5 eV": 5.3}, "plasmonic_quality_−ε1/ε2_at_633_nm": 0.17, "colour_CIELAB": {"L*": 84, "a*": 0, "b*": 0, "C*": 0}, "sunlight_absorbed_by_an_opaque_piece_percent": 37, "daylight_through_a_10_nm_film_percent": 15, "width_of_hyperbolic_range_eV": 0.0, "absorption_of_a_small_sphere_in_water_um2_per_um3": {"400 to 700 nm": 12, "700 to 1350 nm": 3.3}, "mean_interband_ε2_from_800_to_2500_nm": 42}, "ground_state": {"method": "r²SCAN", "program": "dft", "energy_above_hull_meV_per_atom": 26, "magnetic_order": "none"}, "notes_on_the_results": {"notes": ["The free electrons' plasma energy is 3.37 eV (3.4 across c and 3.3 along c). The mean ε₁ first rises through zero at 0.62 eV, but with an ε₂ of 53 that is too damped to count as a plasmon. The mean ε has no plasmon up to 24 eV.", "Up to 8 eV, the mean ε₂ of the transitions between bands has a local peak of 45 at 1.3 eV. It is already over 1 at 0.3 eV, the lowest energy that is looked at, so no onset is given.", "At 633 nm, depending on the polarisation, it reflects 63% across c and 66% along c, a contrast of 2 points by the unrounded values.", "The absorption of a small sphere of it in water has no strong, clear peak between 0.5 and 5 eV, but rises to 90 μm² per μm³ by 5 eV. The sphere's plasmon needs ε₁ near −3.5 and a small ε₂.", "From 7.25 eV to 7.55 eV, ε₁ is negative for one polarisation and positive for another, and that is the widest of several such stretches. But to count as hyperbolic it has to be larger in size than ε₂ in both, and no such range is 0.05 eV wide. Within that stretch it comes nearest at 7.40 eV, where ε is 0.17 + 3.7i across c and −0.18 + 3.6i along c."]}, "run_times": {"this_property": ["r²SCAN single point with independent-particle optics (12 atoms, 324 k-points, 162-point k-mesh for the optics, 195 bands, k·p interpolation between the k-points): 3.6 min on 4 vCPUs (AMD EPYC)."]}}